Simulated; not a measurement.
{"series": "The residual resistivity of Mo (bcc) with Ti on sites of Mo", "what_changes": "their number", "about": "These values are gathered from the members' own records, and the series may have further members that aren't given here. A pair of members is compared in the methods that have both. The methods disagree on it if two put it in opposite orders, each by more than any stated margin, and it's otherwise too close to tell if one is within that margin. Signs are counted likewise. A percentage is null where the mean size is within the margin. Agreement between methods doesn't show that they're right.", "quantities": [{"quantity": "the residual resistivity, in µΩ·cm", "methods_and_checks": ["The Kubo–Greenwood formula on plane-wave DFT in VASP, with our own extrapolation from an added scattering rate η to none, in three random supercells of about 200 sites, with their atoms at rest after relaxations by a learned potential and then PBEsol. The cells' scatter leaves a value unsure by several per cent or more, in all the methods alike, so close members' order is unsure. We didn't calculate whether a crystal would hold so much disorder. We compared about 680 of our results with about 3 defects for each 100 sites, in PBEsol, with the dilute limit by another method and program, which they needn't match exactly. In hosts with ample carriers, about 530 defects with no spin gave a median of 0.99 times that limit, with four fifths between 0.78 and 1.22 times, and all between 0.3 and 2.5. Another 70 weak scatterers, whose limit is under 5 µΩ·cm, gave 0.8 to 2.3 times, and 34 that were run with spin 0.2 to 1.9. In semimetals and other hosts with few carriers, 46 gave 0.1 to 3.3 times. That leaves out the cases that we call unresolved and ten whose guests lay in another place, and no larger amount was compared. The functionals share these errors, so their spread is no bound on them. This method narrowly passed its lab check on crystals. r²SCAN (or PBEsol, for three with moments) was off by a factor of 1.32 on average, where our limit for passing is 1.35, against the measured residual resistivities of 21 crystals with 2 to 26% of vacancies or solutes. It gave 0.6 to 1.3 times the measured value, but 3.5 times for one nitride whose perfect crystal is unstable. It put in the right order all ten pairs that differ only in amount, and whose measured values differ by over 20%. None had interstitials or exchanged atoms, and none was of NiAl, TiN, Ru, Mo, Rh or Ir."], "members": [{"member": "6.0 for each 100 of all its sites", "r²SCAN": 5.3, "PBEsol": 4.8, "LDA": 4.6}, {"member": "12.0 for each 100 of all its sites", "note": "In r²SCAN a higher range of η moves the value by over 20%.", "r²SCAN": 9.8, "PBEsol": 9.1, "LDA": 8.7}, {"member": "25.0 for each 100 of all its sites", "r²SCAN": 22.2, "PBEsol": 20.7, "LDA": 20.1}], "agreement": {"margin": 2.0, "all methods": {"on_each_member's_sign": {"agree": 3, "disagree": 0}, "on_each_pair's_order": {"agree": 3, "disagree": 0}}, "PBEsol against r²SCAN": {"on_each_member's_sign": {"agree": 3, "disagree": 0}, "on_each_pair's_order": {"agree": 3, "disagree": 0}, "mean_difference": -0.9, "mean_absolute_difference_as_percent_of_the_mean_size": 7.2, "mean_absolute_difference_in_changes_between_members_as_percent_of_their_mean_size": 5.9}, "LDA against r²SCAN": {"on_each_member's_sign": {"agree": 3, "disagree": 0}, "on_each_pair's_order": {"agree": 3, "disagree": 0}, "mean_difference": -1.3, "mean_absolute_difference_as_percent_of_the_mean_size": 10.5, "mean_absolute_difference_in_changes_between_members_as_percent_of_their_mean_size": 8.3}}}]}